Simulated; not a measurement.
{"formula": "Hf2NbC3", "space_group": "Immm", "property": "relaxed structure and formation energy", "method": {"name": "r²SCAN", "program": "dft", "known_error": "On alloys and other crystals with few anions or none in our tests, it missed measured formation enthalpies by 0.05 eV per atom and volumes by 1.5% on average. Its competing phases and elements may have used one too. Put on one zero, their energies agreed within 0.13 meV per atom in nine of ten, but about one magnetic run in fifty ended in another state."}, "notes": ["A learned potential took the relaxation's first steps, and DFT finished it. No distortion of lower symmetry was looked for, except any that an order of spins or orbitals brings, so the crystal may be unstable against one.", "The values with spin–orbit coupling rest on a further run, with no atom moved. All the others leave it out.", "The hull is built from a list of measured and predicted phases of these elements, in the same method. Most of those were relaxed by a learned potential and then loosely by DFT, which in a few left the potential's cell as it was.", "In our tests the cohesive energies of 22 transition metals missed by 0.4 eV per atom on average, and a compound carries its elements' errors in proportion.", "The states at the Fermi level are averaged over about 0.1 eV.", "A label such as C1 counts that element's sites, in the structure's order.", "The formation energy is relative to hcp Hf, bcc Nb and graphite."], "caution": "Some of these results are doubtful; see the notes after them.", "structure": {"cell": {"a": 3.239, "b": 4.578, "c": 9.73}, "sites": [["Hf", "4i", 0, 0, 0.333], ["Nb", "2a", 0, 0, 0], ["C", "2d", 0.5, 0, 0.5], ["C", "4j", 0.5, 0, 0.1635]], "relaxed_in": "r²SCAN", "before_relaxation": {"source": "a calculated one from the Alexandria database", "space_group": "Immm", "cell": {"a": 3.251, "b": 4.596, "c": 9.751}, "sites": [["Hf", "4i", 0, 0, 0.3328], ["Nb", "2a", 0, 0, 0], ["C", "2d", 0.5, 0, 0.5], ["C", "4j", 0.5, 0, 0.1642]]}}, "values": {"formation_energy_eV_per_atom": -0.951, "energy_above_hull_meV_per_atom": 2, "cohesive_energy_eV_per_atom": 7.95, "band_gap_eV": 0.0, "states_at_fermi_level_per_eV_per_atom": 0.25, "unenhanced_sommerfeld_coefficient_mJ_per_K2_per_mol_of_atoms": 0.58, "density_g_per_cm3": 11.18, "volume_Å3_per_atom": 12.02, "magnetic_order": "none", "formation_energy_with_spin_orbit_eV_per_atom": -0.951, "band_gap_with_spin_orbit_eV": 0.0, "states_at_fermi_level_with_spin_orbit_per_eV_per_atom": 0.25, "dimensions_of_bonding": 3, "is_polar": false, "nearest_neighbours_Å": {"Nb–C": 2.27, "Hf–C": 2.29}, "neighbours": {"Hf": "6 C (4 at 2.29 and 2 at 2.31 Å), 7 Hf (6 at 3.24 and 1 at 3.25 Å) and 5 Nb at 3.24 Å [HfC₆ octahedron]", "Nb": "6 C (4 at 2.27 and 2 at 2.29 Å), 2 Nb at 3.24 Å and 10 Hf at 3.24 Å [NbC₆ octahedron]", "C1": "2 Nb at 2.29 Å and 4 Hf at 2.29 Å", "C2": "2 Nb at 2.27 Å and 4 Hf (2 at 2.29 and 2 at 2.31 Å)"}, "lowest_mixture_of_other_formulas": [{"formula": "Hf5NbC6", "space_group": "C2/m", "share_of_atoms": 0.5, "formation_energy_eV_per_atom": -1.027, "structure_is_from": "Alexandria"}, {"formula": "HfNbC2", "space_group": "R-3m", "share_of_atoms": 0.5, "formation_energy_eV_per_atom": -0.88, "structure_is_from": "the Materials Project"}], "energy_above_that_mixture_meV_per_atom": 2}, "notes_on_the_results": {"notes": ["Another structure of this formula, one from OQMD in space group P-3m1, lies 1 meV per atom below the crystal, which counts as a tie, and has nearly the same volume.", "No lower state came from starting with parallel or opposed spins."]}, "run_times": {"relaxation_and_ground_state": ["The learned potential PET-MAD, first guess at the structure, which DFT may not use (6 atoms): 15 s on 4 vCPUs (AMD EPYC).", "r²SCAN single point, 8 runs: from 8 s (6 atoms, 128 k-points, spin-polarised) to 26 s (12 atoms, 240 k-points, spin-polarised, light settings) on 4 vCPUs (AMD EPYC), summing to 1.8 min.", "r²SCAN single point, 3 runs (12 atoms, spin-polarised, light settings): from 11 s to 15 s (both of those: 288 k-points) on 16 vCPUs (AMD EPYC), summing to 40 s.", "r²SCAN relaxation (6 atoms, 540 k-points, 5 steps): 13 s on 4 vCPUs (AMD EPYC).", "r²SCAN relaxation (6 atoms, 1,125 k-points, 4 steps): 11 s on 16 vCPUs (AMD EPYC).", "r²SCAN single point with band energies (6 atoms, 576 k-points, bands at 478 k-points): 10 s on 16 vCPUs (AMD EPYC).", "r²SCAN single point with density of states (6 atoms, 243 k-points, 1,944-point k-mesh for the density of states): 16 s on 4 vCPUs (AMD EPYC).", "r²SCAN+SOC single point with density of states (6 atoms, 243 k-points, 1,944-point k-mesh for the density of states): 14 s on 16 vCPUs (AMD EPYC).", "Together these used 30 vCPU-minutes."]}}